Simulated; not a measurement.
{"formula": "CaBi2F8", "space_group": "C2/m", "property": "orbital make-up of the electronic states", "method": {"name": "r²SCAN, with Löwdin's projections of the states", "program": "our DFT code", "known_error": "In our tests on 61 crystals, our DFT code and VASP agreed within 0.05 eV on a centre and 1 point on a share nine times in ten, but another choice of orbitals often changes a share by 10 to 60% of itself, and typically moves a centre by 0.1 eV, or by 0.3 for an early metal's d and 0.7 for a metal's p."}, "notes": ["Our DFT code projects the states on free atoms' orbitals, made orthogonal by Löwdin's method, and our own script averages over energy, so counts and shares are approximate.", "A shell's centre is the mean energy of the middle 80% of its filled states, over all its element's atoms, and its marks are the means around their 10% and 90% points. Its count includes its share of the bonds, so a formally empty shell has one too.", "What a shell has below the lowest energy that is counted, as in the 2s bands of N, O and F, is left out, so its count can be short.", "Energies are from the valence-band top, and states are counted down to −12 eV, or −17 for Bi 6s. A shell may have gaps between its marks, so its centre is a mean and needn't be a level. Weight in a distant band can pull a mark far out, and the centre too.", "The shares of the highest filled and the lowest empty state are means over any states that are degenerate with them. Those within 0.3 eV can differ, since a flatter band nearby can outweigh that state.", "The rest of the states lies in shells that aren't named, such as most elements' outer s, or in no orbital, as between the atoms. Most metals' empty p shells aren't projected on, so their neighbours' counts and shares take in part of that weight.", "The empty d shell of Ca is projected on for the shares, and not for the counts.", "The d shell of Ca is wide enough to take in part of the neighbours' states, so its weight in the filled states can be too high.", "These states are calculated without spin–orbit coupling, which would split Bi 6p.", "The remaining notes are on the crystal's structure and ground state.", "Without spin–orbit coupling, the gap in r²SCAN of a compound of Pb, Bi or Po can be far wider than the real one, as it is in PbTe and Bi₂Te₃.", "With spin–orbit coupling a gap in r²SCAN is usually too narrow, so it needn't be nearer the real one than the gap without."], "values": {"filled_shells": {"Bi 6s": {"electrons_per_atom": 1.9, "centre_eV": -7.06, "lower_mark_eV": -9.3, "upper_mark_eV": -0.4}, "Bi 6p": {"electrons_per_atom": 0.9, "centre_eV": -4.11, "lower_mark_eV": -4.8, "upper_mark_eV": -2.8}, "F 2p": {"electrons_per_atom": 5.7, "centre_eV": -2.71, "lower_mark_eV": -4.4, "upper_mark_eV": -1.3}}, "shares_within_0.3_eV_of_the_valence_band_top_percent": {"F 2p": 73, "Bi 6s": 26, "Bi 6p": 1, "the rest": 1}, "shares_within_0.3_eV_of_the_conduction_band_bottom_percent": {"Bi 6p": 73, "F 2p": 12, "Ca 3d": 4, "the rest": 10}, "shares_of_the_highest_filled_state_percent": {"F 2p": 72, "Bi 6s": 26, "Bi 6p": 1, "the rest": 1}, "shares_of_the_lowest_empty_state_percent": {"Bi 6p": 68, "F 2p": 14, "Ca 3d": 6, "the rest": 11}}, "structure": {"cell": {"a": 7.057, "b": 10.289, "c": 4.31, "beta": 104.63}, "sites": [["Ca", "2a", 0, 0, 0], ["Bi", "4h", 0, 0.3182, 0.5], ["F", "4g", 0, 0.2293, 0], ["F", "4i", 0.3456, 0, 0.1734], ["F", "8j", 0.1866, 0.1332, 0.583]], "relaxed_in": "r²SCAN", "starting_structure": "a calculated one from the Alexandria database"}, "ground_state": {"method": "r²SCAN", "program": "our DFT code", "energy_above_hull_meV_per_atom": 73, "magnetic_order": "none"}, "run_times": {"this_property": ["Our DFT code, r²SCAN single point with density of states, 2 runs (11 atoms, 150 k-points, 1,300-point k-mesh for the density of states): 21 to 27 s each on 16 vCPUs (Intel Xeon).", "Of these, the runs added for the analysis of the shells (methods run: r²SCAN) used 5.6 vCPU-minutes.", "Of these, the runs added for the analysis of the band edges (methods run: r²SCAN) used 7.2 vCPU-minutes.", "A calculation may also rest on runs that weren't added for it."]}}